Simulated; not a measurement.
{"formula": "Zn4MnO5", "space_group": "P3m1", "property": "band gap and magnetic moments under pressure", "method": {"name": "r²SCAN+U (U = 1.7 eV on Mn), from cells of slightly less and more volume with the shape and atoms relaxed, at 0 K", "program": "dft", "known_error": "In our tests of r²SCAN on nine mostly stiff crystals without moments, the gap's dE/d ln V was on average 1.0 eV from the measured one and its dE/dP 7 meV per GPa, though a soft crystal's error per GPa can be many times that, and those tests say nothing of a magnet's slopes."}, "notes": ["The remaining notes are on the crystal's structure and ground state.", "A non-collinear magnetic order, of which none was calculated, may be lower.", "In our tests on oxides of divalent Mn or Ni, the gap in r²SCAN with a U was mostly too narrow, by up to 1.8 eV.", "r²SCAN+U can choose the wrong magnetic order, or give one to a crystal that really has none."], "caution": "Some of these results are doubtful; see the notes after them.", "structure": {"cell": {"a": 3.252, "c": 26.411}, "sites": [["Zn", "1a", 0, 0, 0], ["Zn", "1a", 0, 0, 0.1965], ["Zn", "1a", 0, 0, 0.3929], ["Zn", "1a", 0, 0, 0.5893], ["Zn", "1a", 0, 0, 0.7946], ["Zn", "1b", "1/3", "2/3", 0.0982], ["Zn", "1b", "1/3", "2/3", 0.2947], ["Zn", "1b", "1/3", "2/3", 0.4912], ["Mn", "1b", "1/3", "2/3", 0.6917], ["Mn", "1b", "1/3", "2/3", 0.897], ["O", "1a", 0, 0, 0.1216], ["O", "1a", 0, 0, 0.3181], ["O", "1a", 0, 0, 0.5145], ["O", "1a", 0, 0, 0.7201], ["O", "1a", 0, 0, 0.9254], ["O", "1b", "1/3", "2/3", 0.0234], ["O", "1b", "1/3", "2/3", 0.2199], ["O", "1b", "1/3", "2/3", 0.4163], ["O", "1b", "1/3", "2/3", 0.6131], ["O", "1b", "1/3", "2/3", 0.8184]], "relaxed_in": "r²SCAN+U (U = 1.7 eV on Mn)", "starting_structure": "a calculated one from the Materials Project"}, "values": {"gap_slope_with_pressure_meV_per_GPa": 1.1, "gap_slope_with_log_volume_eV": -0.16, "least_direct_gap_slope_with_log_volume_eV": -0.21, "log_moment_slope_with_log_volume": 0.13, "hydrostatic_bulk_modulus_GPa": 142}, "ground_state": {"method": "r²SCAN+U", "program": "dft", "energy_above_hull_meV_per_atom": 8, "band_gap_eV": 0.5, "magnetic_order": "antiferromagnetic"}, "notes_on_the_results": {"notes": ["With 2% less and more volume (steps of 0.02 in ln V), and the shape and atoms relaxed, in the same magnetic order, the pressure changes by +2.96 and −2.72 GPa, which is a bulk modulus of 142 GPa. Each 1% of volume changes a by 0.35% and c by 0.29%.", "The r²SCAN+U gap changes by +4 meV when squeezed and by −2 meV when stretched, so dE/d ln V is −0.16 eV and dE/dP is 1.1 meV per GPa.", "The least direct gap changes by +5 meV when squeezed and by −3 meV when stretched, so its dE/d ln V is −0.21 eV and its dE/dP is 1.5 meV per GPa.", "The integral of the spin density's size, which is 0.48 μB per atom, changes by −0.27% when squeezed and by +0.26% when stretched, so d ln m/d ln V is 0.13.", "A slope of under 1 eV in the volume is within the method's error, so even its sign is unsure.", "The remaining notes are on the crystal's structure and ground state.", "In its magnetic order, a distortion shifts atoms by up to 0.05 Å, which is averaged out in the structure that is given."]}, "run_times": {"this_property": ["r²SCAN+U relaxation in a fixed cell, 7 runs (80 atoms, 40 k-points, spin-polarised): from 2.2 min (2 steps) to 11 min (7 steps) on 16 vCPUs, summing to 39 min.", "r²SCAN+U single point with band energies, 3 runs (80 atoms, 40 k-points, bands at 25 k-points, spin-polarised): 2.8 to 3.6 min each on 16 vCPUs (AMD EPYC), summing to 9.5 min.", "Together these used 13 vCPU-hours."]}}